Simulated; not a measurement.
{"reaction": "Hf(OH)3 → Hf(OH)2 + OH", "what": "Loss of OH from trihydroxohafnium as a radical, in the gas", "ligands": {"OH": "hydroxo"}, "about": "Each species is calculated as one uncharged molecule in vacuum, in its lowest form found, whatever its form in a real solid, liquid or vapour. Molecules are chosen to fill series, and some have never been made.", "series": ["Loss of OH from M(OH)3 as a radical, in the gas", "Loss of X from HfX3 as a radical, in the gas", "Loss of OH from Hf(OH)ₙ as a radical, in the gas"], "method": {"program": "The DFT code, in Gaussian basis sets, with all electrons and scalar relativity (X2C).", "structures": "Shapes, conformers and spins were searched with the learned potential OrbMol-v2. The lowest few of each spin were then relaxed in PBE0-D3(BJ), which also gave the harmonic vibrations. That used x2c-TZVPPall on C and H, and the energies' basis on other atoms.", "energies": "Single points on those structures, each with a search for lower electronic states, in x2c-TZVPPall (quadruple zeta from K on) with added diffuse functions, and with no counterpoise correction. Open shells are unrestricted, and so is a singlet where that lowers it. Each species has the spin that is lowest in ωB97M-V, which is the main method. ωB97M(2) is a double hybrid. Its second-order term can fail badly for a partly filled d shell, above all in the first row.", "CCSD(T)": "On restricted Hartree–Fock orbitals, in x2c-TZVPPall, plus MP2's change on going to x2c-QZVPPall with added diffuse functions. Hf to Hg instead have cc-pwCVTZ-PP and cc-pwCVQZ-PP, with core potentials. The valence is correlated, with any shells just under it, and the rest is frozen. It isn't extrapolated to a complete basis.", "thermal_terms": "An ideal gas at 1 bar, of rigid rotors with PBE0-D3(BJ)'s unscaled harmonic vibrations. The entropy of modes under about 100 cm⁻¹ is damped by Grimme's formula. Only one conformer counts, so entropies and free energies of floppy molecules are rough. All the methods share these terms, and the spin–orbit shift.", "charges_and_bond_orders": "Intrinsic charges and spin populations come from the DFT code's own form of intrinsic atomic orbitals, and bond orders are Wiberg–Mayer indices in similar orbitals.", "spin_orbit_coupling": "Its shift is that of self-consistent two-component PBE0, in a triple-zeta basis with spin–orbit core potentials on heavy atoms. A light degenerate radical has its first-order lowering instead, and a free F, Cl or Br atom has its hydride's shift plus that lowering (an atom's from the DFT code's built-in PBE atom)."}, "check_against_measurements": "This reaction counts as unchecked, as the check had too few cases like it. On 30 measured transition metals' bond enthalpies (nearly all to F, Cl or methyl, and none of them to Zr or Hf), ωB97M-V is off by a mean of 18 kJ/mol (4.8%), and passes the marks that were set beforehand.", "check_of_the_search": "Of 139 random reactions that were searched again, with 2.5 times the effort and other random starts, 0 of 263 species and 2 of 32 saddles came out over 4 kJ/mol lower. The largest fall in a barrier was 41 kJ/mol (13%). The reaction enthalpies moved by a mean of 0.1 kJ/mol (0.04%). That leaves out 1 whose repeat hadn't ended.", "products_less_reactants": {"enthalpy_at_298_K_kJ_per_mol": {"ωB97M-V": 510.0, "PBE0-D3(BJ)": 521.4, "r²SCAN-D4": 541.4, "ωB97M(2)": 518.5, "CCSD(T)": 515.3}, "agreement": "The 5 values agree on its sign. They span 31 kJ/mol, or 6% of ωB97M-V's.", "its_parts_kJ_per_mol": {"ωB97M-V electronic energy": 520.4, "spin–orbit shift": -3.9, "PBE0-D3(BJ) zero-point energy": -8.4, "heating to 298 K": 1.8}, "PBE0-D3(BJ)_entropy_at_298_K_J_per_mol_K": 125, "ωB97M-V_Gibbs_energy_at_1_bar_kJ_per_mol": {"298 K": 473, "500 K": 447, "700 K": 422}, "D3(BJ)_dispersion's_part_of_PBE0's_value_kJ_per_mol": 1.8}, "the_broken_bond_in_PBE0-D3(BJ)": {"ligand": "OH", "distances_Å": {"Hf–O": 1.916}, "bond_order": 1.03, "relaxed_force_constant_N_per_m": 347, "ligand's_intrinsic_charge_e": -0.4, "ligand's_Bader_charge_e": -0.71, "electronic_energy_to_part_the_unrelaxed_fragments_kJ_per_mol": 545, "their_relaxation_afterwards_kJ_per_mol": {"the rest": -13, "the ligand": -1}}, "ceilings_on_the_rate": {"method": "A rough ceiling, as no path was searched: the equilibrium constant, times the rate at which the two products would rejoin if every collision of hard spheres 5 Å across did so, and at most kT/h. A barrier to rejoining, a change of spin or the need to line up makes the real rate lower, perhaps by powers of ten. It's the forward rate alone, in the high-pressure limit, so a small molecule at a reactor's pressure can be far slower, and a surface far faster. The rates aren't checked against measurements, and an error of 10 kJ/mol changes one 8-fold at 300 °C. The methods share their entropies, whose error can be tenfold too, and isn't in the spread.", "200 °C": {"log10_of_the_rate_per_s": {"ωB97M-V": -39.7, "PBE0-D3(BJ)": -41.0, "r²SCAN-D4": -43.2, "ωB97M(2)": -40.7, "CCSD(T)": -40.3}, "spread_across_methods_in_powers_of_ten": 3.5, "in_ωB97M-V": {"set_by": "the products' parting", "ΔH_kJ_per_mol": 508, "log10_of_the_prefactor_of_exp(−ΔH/RT)_per_s": 16.4}}, "300 °C": {"log10_of_the_rate_per_s": {"ωB97M-V": -30.0, "PBE0-D3(BJ)": -31.0, "r²SCAN-D4": -32.8, "ωB97M(2)": -30.7, "CCSD(T)": -30.5}, "spread_across_methods_in_powers_of_ten": 2.9, "in_ωB97M-V": {"set_by": "the products' parting", "ΔH_kJ_per_mol": 507, "log10_of_the_prefactor_of_exp(−ΔH/RT)_per_s": 16.3}}, "400 °C": {"log10_of_the_rate_per_s": {"ωB97M-V": -23.1, "PBE0-D3(BJ)": -24.0, "r²SCAN-D4": -25.6, "ωB97M(2)": -23.8, "CCSD(T)": -23.5}, "spread_across_methods_in_powers_of_ten": 2.4, "in_ωB97M-V": {"set_by": "the products' parting", "ΔH_kJ_per_mol": 506, "log10_of_the_prefactor_of_exp(−ΔH/RT)_per_s": 16.2}}}, "species": [{"species": "Hf(OH)3", "name": "trihydroxohafnium", "formula": "H3HfO3", "spin": "doublet", "⟨S²⟩_in_ωB97M-V": 0.751, "starts_relaxed": {"by the learned potential": 32, "by DFT, until clearly higher": 5}, "in_PBE0-D3(BJ)": {"bonds_to_the_centre": [{"ligand": "OH", "count": 3, "distances_Å": {"Hf–O": 1.916}, "bond_order": 1.03, "relaxed_force_constant_N_per_m": 347, "ligand's_intrinsic_charge_e": -0.4}], "angles_degrees": {"O–Hf–O": [120]}, "centre's_charge_e": {"intrinsic": 1.21, "Bader": 2.12}, "centre's_intrinsic_spin_population": 1.03, "dipole_moment_D": 0.01, "highest_filled_level_eV": -4.64, "orbital_gap_eV": 3.21, "zero_point_energy_kJ_per_mol": 96.9, "entropy_at_298_K_J_per_mol_K": 362, "strongest_harmonic_infrared_bands_[cm⁻¹,km/mol]": [[151, 26], [271, 439], [328, 228], [680, 319], [4022, 566]], "atoms_Å": "Hf 0.000 0.000 0.000; O -0.170 -1.172 1.506; H -0.482 -1.474 2.352; O 1.139 -0.480 -1.464; H 1.747 -1.013 -1.964; O -0.974 1.650 -0.043; H -1.268 2.484 -0.390"}}, {"species": "Hf(OH)2", "name": "dihydroxohafnium", "formula": "H2HfO2", "spin": "singlet", "spins_tried": ["singlet", "triplet"], "starts_relaxed": {"by the learned potential": 66, "by DFT, until clearly higher": 10}, "in_PBE0-D3(BJ)": {"bonds_to_the_centre": [{"ligand": "OH", "count": 2, "distances_Å": {"Hf–O": 1.893}, "bond_order": 1.12, "relaxed_force_constant_N_per_m": 396, "ligand's_intrinsic_charge_e": -0.36}], "angles_degrees": {"O–Hf–O": [138]}, "centre's_charge_e": {"intrinsic": 0.72, "Bader": 1.4}, "dipole_moment_D": 2.17, "highest_filled_level_eV": -4.93, "orbital_gap_eV": 3.44, "zero_point_energy_kJ_per_mol": 66.0, "entropy_at_298_K_J_per_mol_K": 303, "strongest_harmonic_infrared_bands_[cm⁻¹,km/mol]": [[342, 136], [380, 30], [412, 184], [689, 128], [4008, 445]], "atoms_Å": "Hf 0.000 0.000 0.000; O -0.726 -1.594 -0.719; H -0.685 -2.502 -1.001; O 1.663 0.613 0.665; H 2.583 0.514 0.892"}}, {"species": "OH", "name": "hydroxyl radical", "formula": "HO", "smiles": "[OH]", "spin": "doublet", "⟨S²⟩_in_ωB97M-V": 0.753}], "run_times": ["search over shapes, conformers and spins, with the learned potential OrbMol-v2, 3 runs (2 to 7 atoms): 14 to 39 s each on 4 vCPUs (AMD EPYC, Intel Xeon).", "PBE0-D3(BJ) relaxations and vibrations, in the DFT code, 3 runs (2 to 7 atoms): 5 to 1,467 s each on 4 vCPUs (AMD EPYC).", "single points in four functionals, with PBE0's charges and bond orders, in the DFT code, 3 runs (2 to 7 atoms): 8 to 185 s each on 4 vCPUs (AMD EPYC).", "PBE0 single points without and with spin–orbit coupling, in the DFT code, 3 runs (2 to 7 atoms): 4 to 45 s each on 4 vCPUs (AMD EPYC).", "CCSD(T) in a triple-zeta basis, and MP2 in a quadruple-zeta one, in the DFT code, 2 runs (5 to 7 atoms): 29 to 176 s each on 8 vCPUs (AMD EPYC).", "CCSD(T) in a triple-zeta basis, and MP2 in a quadruple-zeta one, in the DFT code (2 atoms): 3 s on 4 vCPUs (AMD EPYC).", "PBE0-D3(BJ) single points of the two unrelaxed fragments, in the DFT code (5 atoms): 57 s on 4 vCPUs (AMD EPYC)."]}